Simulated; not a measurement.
{"formula": "BaCu2Sn2", "space_group": "C2/m", "property": "Mössbauer parameters", "of": {"nucleus": "119Sn"}, "method": {"name": "r²SCAN", "program": "dft", "known_error": "In our tests its isomer shifts missed 27 measured ones by 0.12 mm/s on average, and its splittings were typically a quarter off, and too large for tin(II)."}, "notes": ["The parameters are for atoms at rest. Velocities are for the γ ray of 23.87 keV. The splitting has the sign of eQVzz, for the excited level's tabulated quadrupole moment Q of −132 mb (Stone, IAEA, INDC(NDS)-0833, 2021).", "The isomer shift is against CaSnO₃ or SnO₂, from the density at the nucleus by a straight line that is fitted to the measured shifts of 27 sites. How well it ranks similar crystals hasn't been tested.", "Spin–orbit coupling is left out, which can move the gradients at and beside Sn. In our tests it moved some heavy elements' by next to nothing, and Bi's in Bi₂Se₃ by over half."], "caution": "The crystal's structure or ground state is in some doubt; see the notes after the results.", "values": {"sites": {"Sn": {"isomer_shift_mm_per_s": 2.03, "quadrupole_splitting_mm_per_s": 1.96, "Vzz_1e21_V_per_m2": -21.9, "asymmetry": 0.71, "Vzz_axis": "towards a neighbouring Cu"}}}, "structure": {"cell": {"a": 11.981, "b": 4.359, "c": 4.893, "beta": 106.76}, "sites": [["Ba", "2a", 0, 0, 0], ["Cu", "4i", 0.2586, 0, 0.867], ["Sn", "4i", 0.34, 0, 0.4226]], "relaxed_in": "r²SCAN", "starting_structure": "a calculated one, made by putting other elements into a structure from the Materials Project or the Crystallography Open Database and relaxing it with the learned potential PET-OMat"}, "ground_state": {"method": "r²SCAN", "program": "dft", "energy_above_hull_meV_per_atom": 34, "magnetic_order": "none"}, "notes_on_the_results": {"notes": ["By Löwdin's projections, Sn's valence shell holds 1.50 s and 3.00 p electrons, of which the p orbital along the axis of Vzz holds 1.19 electrons, and the two across it 0.91 each on average. These counts move charge from anions to cations, so they compare only between sites with like neighbours, and to about 0.03 electron. In our tests such counts followed large changes of a gradient, but not always those of about 10%. In a few test crystals an s electron was worth about +3.6 mm/s of shift, and a p electron −0.4.", "The remaining notes are on the crystal's structure and ground state.", "Learned potentials relaxed some other structures of this formula and put them higher, and DFT didn't calculate them, so one may still be lower."]}, "run_times": {"this_property": ["r²SCAN single point with electric field gradients, 2 runs (5 atoms): 16 s (3,360 k-points) and 30 s (1,625 k-points) on 16 vCPUs.", "r²SCAN single point (5 atoms, 800 k-points): 18 s on 4 vCPUs (AMD EPYC).", "Together these used 13 vCPU-minutes."]}}